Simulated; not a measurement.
{"formula": "C4H6CdO2S4", "space_group": "C2/c", "property": "phonon spectrum", "method": {"name": "harmonic phonons by finite displacements in r²SCAN+rVV10", "program": "The DFT code for the forces and phonopy 4.13 for the interpolation, with our own scripts for the force constants and sums", "known_error": "In our tests of r²SCAN on insulators without moments, the highest optical frequency at Γ, without any longitudinal shift, was typically 1.3% from the measured one (91 crystals) and the entropy at 298 K 1.2% (62), with nine in ten within about 6 and 4%, but one soft polar mode was 30% too low."}, "notes": ["The force constants are from frozen waves at 6 distinct wavevectors, on a superlattice that is at least 7 Å across.", "The LO–TO splitting is from Born charges and ε∞ found by perturbation theory with r²SCAN.", "The sums over the modes are given whether or not the crystal survives to each temperature, and leave out anharmonicity and thermal expansion.", "An instability between the calculated wavevectors could be missed, as could a weak one to a uniform strain.", "The Debye temperature is that of a Debye spectrum with the same mean frequency, and can lie far from the usual one, which rests on the sound waves.", "The dispersion's lines are in the reciprocal axes of the conventional cell, and run from Γ up to the wave that doubles the primitive cell. A point with * is interpolated, which is least sure for the lowest branches, and can make a real mode imaginary. At ζ = 0 the longitudinal modes have their shift for that direction. On a superlattice under 10 Å across, a low mode with * can be off by half or more, as one was in our test of HfVGe. Only the lowest and the highest modes are listed, and … stands for the rest.", "Wavevectors q are in the reciprocal axes of the conventional cell.", "The remaining notes are on the crystal's structure and ground state.", "The gap in r²SCAN+rVV10 is typically 20 to 30% too narrow, by our tests."], "caution": "Some of these results are doubtful; see the notes after them.", "structure": {"cell": {"a": 18.886, "b": 3.946, "c": 12.402, "beta": 108}, "sites": [["Cd", "4c", 0.25, 0.25, 0], ["H", "8f", 0.0115, 0.1466, 0.8697], ["H", "8f", 0.0376, 0.4587, 0.1651], ["H", "8f", 0.0839, 0.1542, 0.72], ["C", "8f", 0.0422, 0.2722, 0.6486], ["C", "8f", 0.1263, 0.3636, 0.543], ["O", "8f", 0.0632, 0.23, 0.5471], ["S", "8f", 0.145, 0.288, 0.4173], ["S", "8f", 0.183, 0.4101, 0.1509]], "relaxed_in": "r²SCAN+rVV10", "starting_structure": "a measured one from the Crystallography Open Database"}, "values": {"has_imaginary_modes": false, "highest_frequency_cm-1": 3154, "optical_frequencies_at_gamma_cm-1": [32, 36, 39, 59, 60, 63, 83, 84, 88, 92, 98, 104, 108, 110, 114, 124, 130, 130, 131, 137, 139, 158, 159, 161, 164, 190, 192, 203, 203, 205, 207, 250, 252, 254, 255, 293, 294, 299, 299, 370, 372, 372, 374, 464, 467, 468, 468, 572, 573, 576, 577, 622, 624, 624, 624, 953, 955, 957, 962, 1030, 1031, 1040, 1064, 1150, 1150, 1154, 1154, 1179, 1180, 1188, 1198, 1232, 1239, 1261, 1262, 1443, 1443, 1449, 1449, 1457, 1463, 1465, 1470, 1474, 1476, 1483, 1487, 3028, 3028, 3030, 3030, 3124, 3125, 3125, 3125, 3152, 3153, 3153, 3154], "frequencies_at_zone_boundary_cm-1": {"q = (0, 0, 1/2)": [23, 23, 25, 25, 35, 35, 60, 60, 69, 69, 83, 83, 95, 95, 108, 108, 114, 114, 126, 126, 130, 130, 139, 139, 159, 159, 164, 164, 191, 191, 204, 204, 207, 207, 251, 251, 256, 256, 294, 294, 299, 299, 372, 372, 373, 373, 466, 466, 468, 468, 573, 573, 576, 576, 623, 623, 625, 625, 953, 953, 960, 960, 1030, 1030, 1064, 1064, 1150, 1150, 1154, 1154, 1180, 1180, 1194, 1194, 1235, 1235, 1262, 1262, 1443, 1443, 1449, 1449, 1459, 1459, 1469, 1469, 1474, 1474, 1485, 1485, 3028, 3028, 3030, 3030, 3125, 3125, 3125, 3125, 3152, 3152, 3154, 3154], "q = (1, 0, 0)": [27, 28, 33, 34, 52, 53, 53, 59, 61, 72, 75, 80, 91, 104, 107, 108, 114, 120, 125, 127, 130, 132, 134, 135, 152, 155, 161, 163, 196, 203, 203, 205, 205, 206, 250, 253, 254, 256, 292, 295, 300, 301, 372, 372, 373, 375, 464, 468, 469, 470, 572, 573, 576, 577, 623, 623, 624, 626, 953, 953, 960, 962, 1033, 1034, 1038, 1057, 1150, 1150, 1154, 1155, 1183, 1185, 1189, 1198, 1246, 1260, 1263, 1264, 1443, 1444, 1449, 1452, 1458, 1463, 1467, 1470, 1474, 1475, 1483, 1486, 3028, 3028, 3030, 3030, 3125, 3125, 3125, 3125, 3152, 3153, 3153, 3154], "q = (1, 0, 1/2)": [28, 28, 33, 33, 50, 50, 59, 59, 68, 68, 79, 79, 98, 98, 109, 109, 116, 116, 125, 125, 131, 131, 135, 135, 152, 152, 163, 163, 200, 200, 203, 203, 206, 206, 252, 252, 255, 255, 293, 293, 300, 300, 372, 372, 374, 374, 466, 466, 469, 469, 572, 572, 577, 577, 623, 623, 625, 625, 953, 953, 961, 961, 1032, 1032, 1051, 1051, 1150, 1150, 1155, 1155, 1184, 1184, 1194, 1194, 1252, 1252, 1263, 1263, 1443, 1443, 1449, 1449, 1460, 1460, 1469, 1469, 1474, 1474, 1485, 1485, 3028, 3028, 3030, 3030, 3125, 3125, 3125, 3125, 3152, 3152, 3154, 3154], "q = (1/2, 1/2, 1/2)": [40, 42, 56, 61, 70, 73, 77, 77, 83, 94, 95, 95, 99, 107, 115, 118, 125, 126, 131, 137, 141, 143, 159, 162, 165, 170, 175, 175, 191, 194, 200, 201, 204, 205, 233, 234, 235, 237, 295, 297, 300, 302, 369, 371, 373, 375, 465, 465, 467, 467, 576, 576, 578, 579, 624, 624, 625, 625, 949, 950, 951, 952, 1030, 1031, 1035, 1035, 1150, 1150, 1154, 1154, 1180, 1181, 1189, 1190, 1241, 1242, 1243, 1244, 1449, 1449, 1454, 1454, 1465, 1465, 1469, 1469, 1472, 1472, 1480, 1480, 3030, 3030, 3033, 3033, 3124, 3124, 3125, 3125, 3152, 3152, 3153, 3153], "q = (1/2, 1/2, 0)": [41, 41, 56, 61, 70, 71, 77, 79, 82, 89, 97, 97, 101, 103, 115, 119, 124, 130, 131, 137, 140, 141, 160, 162, 167, 170, 173, 174, 191, 194, 200, 202, 202, 206, 232, 235, 235, 237, 296, 297, 301, 302, 370, 370, 374, 374, 465, 465, 465, 468, 575, 576, 578, 579, 624, 624, 625, 625, 949, 949, 951, 951, 1029, 1030, 1036, 1036, 1150, 1151, 1154, 1155, 1180, 1184, 1184, 1193, 1241, 1242, 1243, 1244, 1449, 1449, 1451, 1457, 1463, 1468, 1468, 1470, 1470, 1473, 1478, 1481, 3030, 3030, 3033, 3033, 3124, 3125, 3125, 3125, 3151, 3152, 3152, 3153]}, "dispersion_cm-1": {"(ζ, 0, 0)": {"ζ = 0": [0, 0, 0, 32, 36, 39, 59, 60, 65, 83, 83, 88, 92, 98, 104, 110, 111, "…", 3125, 3152, 3153, 3153, 3154], "ζ = 1/2*": [17, 21, 29, 35, 38, 45, 56, 59, 63, 77, 81, 83, 92, 103, 105, "…", 3125, 3152, 3153, 3153, 3154], "ζ = 1": [27, 29, 33, 34, 52, 53, 53, 59, 61, 72, 75, 80, 91, 104, 107, "…", 3125, 3125, 3152, 3153, 3153, 3154]}, "(0, ζ, 0)": {"ζ = 0": [0, 0, 0, 32, 36, 40, 59, 63, 68, 83, 83, 88, 92, 98, 104, 108, 110, "…", 3125, 3152, 3153, 3153, 3154], "ζ = 1/2*": [41, 42, 58, 61, 69, 69, 77, 79, 86, 90, 94, 96, 98, 108, 115, "…", 3125, 3151, 3152, 3152, 3153], "ζ = 1": [27, 28, 33, 34, 52, 53, 53, 59, 61, 72, 75, 80, 91, 104, 107, "…", 3125, 3125, 3152, 3153, 3153, 3154]}, "(0, 0, ζ)": {"ζ = 0": [0, 0, 0, 32, 36, 39, 59, 60, 63, 83, 83, 88, 92, 98, 104, 108, 110, "…", 3125, 3152, 3153, 3153, 3154], "ζ = 1/4*": [12, 13, 22, 30, 33, 38, 59, 61, 62, 80, 83, 84, 93, 97, 105, "…", 3125, 3152, 3152, 3153, 3154], "ζ = 1/2": [23, 23, 25, 25, 35, 35, 60, 60, 69, 69, 83, 83, 95, 95, 108, 108, 114, 114, 126, 126, 130, 130, 139, 139, 159, 159, 164, 164, 191, 191, "…", 3030, 3030, 3125, 3125, 3125, 3125, 3152, 3152, 3154, 3154]}}, "density_of_states": {"bin_width_cm-1": 200, "percent_of_modes": [29, 16, 8, 4, 4, 12, 4, 12, 0, 0, 0, 0, 0, 0, 0, 12]}, "mean_frequency_cm-1": 898, "mean_frequency_by_element_cm-1": {"Cd": 88, "H": 1666, "C": 754, "O": 563, "S": 258}, "debye_temperature_of_the_mean_frequency_K": 1722, "widest_gap_cm-1": 1540, "branch_groups": [{"branches": 28, "range_cm-1": [0, 175], "kinetic_energy_percent": {"S": 48, "C": 19, "Cd": 17, "O": 11}}, {"branches": 6, "range_cm-1": [190, 210], "kinetic_energy_percent": {"H": 30, "O": 21, "Cd": 19, "S": 15, "C": 14}}, {"branches": 4, "range_cm-1": [232, 256], "kinetic_energy_percent": {"H": 71, "O": 16}}, {"branches": 4, "range_cm-1": [292, 303], "kinetic_energy_percent": {"S": 47, "C": 34, "H": 17}}, {"branches": 4, "range_cm-1": [369, 375], "kinetic_energy_percent": {"S": 73, "C": 15}}, {"branches": 4, "range_cm-1": [464, 472], "kinetic_energy_percent": {"S": 50, "C": 22, "O": 19}}, {"branches": 4, "range_cm-1": [572, 579], "kinetic_energy_percent": {"C": 84}}, {"branches": 4, "range_cm-1": [622, 626], "kinetic_energy_percent": {"S": 44, "O": 39}}, {"branches": 4, "range_cm-1": [948, 962], "kinetic_energy_percent": {"C": 63, "O": 29}}, {"branches": 4, "range_cm-1": [1029, 1071], "kinetic_energy_percent": {"C": 73, "O": 12}}, {"branches": 4, "range_cm-1": [1149, 1155], "kinetic_energy_percent": {"H": 77, "C": 18}}, {"branches": 4, "range_cm-1": [1179, 1198], "kinetic_energy_percent": {"H": 58, "C": 35}}, {"branches": 4, "range_cm-1": [1232, 1269], "kinetic_energy_percent": {"C": 47, "O": 33, "H": 20}}, {"branches": 12, "range_cm-1": [1443, 1488], "kinetic_energy_percent": {"H": 91}}, {"branches": 4, "range_cm-1": [3028, 3033], "kinetic_energy_percent": {"H": 98}}, {"branches": 4, "range_cm-1": [3124, 3125], "kinetic_energy_percent": {"H": 90}}, {"branches": 4, "range_cm-1": [3151, 3154], "kinetic_energy_percent": {"H": 90}}], "zero_point_energy_meV_per_atom": 166.9, "vibrational_free_energy_meV_per_atom": {"50 K": 166, "100 K": 164, "200 K": 155, "298 K": 140, "600 K": 68, "1000 K": -68}, "vibrational_entropy_J_per_K_mol_atoms": {"50 K": 2.3, "100 K": 6.1, "200 K": 12.3, "298 K": 17.1, "600 K": 27.7, "1000 K": 37.5}, "isochoric_heat_capacity_J_per_K_mol_atoms": {"50 K": 3.7, "100 K": 7.2, "200 K": 10.8, "298 K": 13.0, "600 K": 17.6, "1000 K": 20.7}, "isochoric_specific_heat_at_298_K_J_per_g_K": 0.675, "mean_on_site_force_constant_N_per_m": {"Cd": 82, "H": 231, "C": 681, "O": 478, "S": 206}, "rms_displacement_along_one_axis_at_298_K_Å": {"Cd": 0.168, "H": 0.243, "C": 0.149, "O": 0.152, "S": 0.145}, "rms_displacement_along_one_axis_at_0_K_Å": {"Cd": 0.052, "H": 0.157, "C": 0.07, "O": 0.069, "S": 0.061}, "rms_displacement_by_axis_at_298_K_Å": {"Cd": {"a": 0.153, "b": 0.151, "c": 0.178}, "H": {"a": 0.228, "b": 0.267, "c": 0.212}, "C": {"a": 0.138, "b": 0.16, "c": 0.142}, "O": {"a": 0.134, "b": 0.17, "c": 0.146}, "S": {"a": 0.147, "b": 0.153, "c": 0.132}}}, "ground_state": {"method": "r²SCAN+rVV10", "program": "dft", "energy_above_hull_meV_per_atom": 229, "magnetic_order": "none"}, "notes_on_the_results": {"notes": ["The optical frequencies at Γ are without the shift of the longitudinal modes, which takes none above the highest.", "The zone's boundary is listed only where a wave doubles the cell. The softest mode there has 45% of its kinetic energy on Cd, 35% on S and 11% on C, and moves the atoms mostly along b. Cd moves furthest.", "The displacements are rough, since they rest on long waves that slide layers, chains or molecules past one another."]}, "run_times": {"this_property": ["r²SCAN+rVV10 single point, 239 runs: from 9 s (34 atoms, 64 k-points) to 1.7 min (68 atoms, 32 k-points) on 16 vCPUs, summing to 2.0 h.", "r²SCAN DFPT permittivity and Born charges with their ground state (34 atoms, 40 k-points, further k-points of its own for the field's response): 38 s on 16 vCPUs (Intel Xeon).", "phonopy, phonon spectrum and thermal properties from given force constants (34 atoms): 48 s on 4 vCPUs (Intel Xeon).", "phonopy, phonon density of states from given force constants (34 atoms): 17 s on 4 vCPUs (Intel Xeon).", "phonopy, phonon dispersion from given force constants (34 atoms): 2 s on 4 vCPUs (Intel Xeon).", "Together these used 33 vCPU-hours."]}}